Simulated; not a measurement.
{"formula": "ZnAs2", "space_group": "P2_1/c", "property": "lattice thermal conductivity", "of": {"temperature_K": 600}, "method": {"name": "the phonons' Boltzmann equation with three-phonon, four-phonon and isotope scattering, and wave-like tunnelling between branches, on forces from r²SCAN", "program": "The DFT code, phono3py 4.13 and FourPhonon 1.3, with our own scripts for the force constants", "known_error": "In our test of r²SCAN near 300 K on 44 crystals that are bonded in three dimensions, it lay typically 13% above single crystals' measured values and 50% above polycrystals', and one in ten was off by a factor of 2."}, "notes": ["The conductivity is a mean over directions, for the perfect lattice as it is at 0 K, whether or not that survives to this temperature.", "The force constants were fitted to the forces in 70 randomly displaced supercells, with Born charges found by perturbation theory with r²SCAN.", "The strongest bonds set the cubic forces' share, which says little of a loosely held atom.", "The carriers' medians are weighted by the heat that each mode carries, and that of the free path needn't be the product of the other two. These medians follow whichever modes still carry the heat, so more scattering can raise them.", "Branches are counted from the lowest at each wavevector.", "The phonons' mesh has 245 wavevectors, and a listed mode's share of the heat is that of all its equivalent wavevectors together. The modes nearest Γ also stand for the longer waves that the mesh misses, so their shares, and those of the lowest frequencies, depend on the mesh.", "Tunnelling between branches is in the conductivity, and is left out of the shares of the heat and of the medians.", "An element's sites are numbered in the order in which the structure lists them.", "Wavevectors q are in the reciprocal axes of the conventional cell."], "values": {"conductivity_W_per_m_K": 4.8, "conductivity_by_axis_W_per_m_K": {"a": 4.5, "b": 4.3, "c": 5.8}, "isotopically_pure_conductivity_W_per_m_K": 4.9, "conductivity_in_100_nm_grains_W_per_m_K": 2.6, "conductivity_by_axis_within_one_100_nm_grain_W_per_m_K": {"a": 2.3, "b": 2.3, "c": 3.3}, "frequency_below_which_heat_is_carried_in_100_nm_grains_cm-1": {"50%": 48, "90%": 109}, "percent_of_heat_by_the_lowest_three_branches_in_100_nm_grains": 63, "lattice_thermal_diffusivity_mm2_per_s": 2.8, "isochoric_heat_capacity_MJ_per_m3_K": 1.75, "heat_carriers": {"median_free_path_nm": 87, "median_speed_km_per_s": 2.3, "median_lifetime_ps": 33, "percent_of_heat_capacity_that_carries_half_the_heat": 0.54}, "frequency_below_which_heat_is_carried_cm-1": {"50%": 37, "90%": 82}, "percent_of_heat_by_frequency_cm-1": {"0 to 20": 11, "20 to 40": 44, "40 to 60": 25, "60 to 80": 9, "80 to 100": 4, "100 to 120": 2, "over 120": 4}, "percent_of_heat_by_branch": {"1": 31, "2": 26, "3": 22, "4": 2, "5": 1, "6": 1, "7 to 72": 16}, "modes_that_carry_the_most_heat": [{"branch": 3, "at": "q = (0, 0, 1/7)", "equivalent_wavevectors": 2, "frequency_cm-1": 29, "speed_km_per_s": 4.7, "lifetime_ps": 65, "percent_of_heat": 3.1}, {"branch": 1, "at": "q = (0, 1/7, 0)", "equivalent_wavevectors": 2, "frequency_cm-1": 13, "speed_km_per_s": 2.0, "lifetime_ps": 330, "percent_of_heat": 3.1}, {"branch": 3, "at": "q = (0, 1/7, 1/7)", "equivalent_wavevectors": 4, "frequency_cm-1": 36, "speed_km_per_s": 4.1, "lifetime_ps": 39, "percent_of_heat": 2.6}, {"branch": 3, "at": "q = (1/5, 0, 0)", "equivalent_wavevectors": 2, "frequency_cm-1": 32, "speed_km_per_s": 4.3, "lifetime_ps": 50, "percent_of_heat": 2.5}, {"branch": 1, "at": "q = (0, 0, 1/7)", "equivalent_wavevectors": 2, "frequency_cm-1": 13, "speed_km_per_s": 2.2, "lifetime_ps": 240, "percent_of_heat": 2.5}, {"branch": 3, "at": "q = (1/5, 1/7, 0)", "equivalent_wavevectors": 4, "frequency_cm-1": 45, "speed_km_per_s": 4.4, "lifetime_ps": 27, "percent_of_heat": 2.3}, {"branch": 3, "at": "q = (0, 1/7, 0)", "equivalent_wavevectors": 2, "frequency_cm-1": 28, "speed_km_per_s": 4.3, "lifetime_ps": 53, "percent_of_heat": 2.2}, {"branch": 2, "at": "q = (0, 0, 1/7)", "equivalent_wavevectors": 2, "frequency_cm-1": 17, "speed_km_per_s": 2.8, "lifetime_ps": 120, "percent_of_heat": 2.1}], "heat_capacity_weighted_anharmonic_linewidth_percent_of_frequency": 2.4, "cubic_forces_at_classical_thermal_displacements_percent_of_harmonic": 24, "four_phonon_percent_of_heat_carrying_phonons_scattering": 13, "tunnelling_percent_of_conductivity": 5}, "structure": {"cell": {"a": 9.274, "b": 7.69, "c": 8.015, "beta": 102.48}, "sites": [["Zn", "4e", 0.0817, 0.2493, 0.3946], ["Zn", "4e", 0.3888, 0.6002, 0.2232], ["As", "4e", 0.067, 0.7442, 0.8924], ["As", "4e", 0.2377, 0.5127, 0.4329], ["As", "4e", 0.2434, 0.5082, 0.9364], ["As", "4e", 0.3852, 0.5759, 0.7194]], "relaxed_in": "r²SCAN", "starting_structure": "a measured one from the Crystallography Open Database"}, "ground_state": {"method": "r²SCAN", "program": "dft", "energy_above_hull_meV_per_atom": 0, "magnetic_order": "none"}, "notes_on_the_results": {"notes": ["The conductivity would be 15% higher without four-phonon scattering, and 1% lower in the relaxation-time approximation.", "Our own correction for the longest sound waves, which phono3py's mesh samples poorly, gives 16% of the conductivity.", "The grains' walls are taken to scatter every phonon. The conductivity in grains includes 0.23 W/(m K) of tunnelling, which was calculated again with the walls' scattering added to the modes' widths. The values by axis within one grain include tunnelling.", "Tunnelling isn't calculated again for the mean values without four-phonon scattering and with one isotope of each element, but is held at 0.24 W/(m K).", "By the fitted force constants, the lowest optical mode at Γ is 52 cm⁻¹, with 71% of its kinetic energy on As (40% on As1 and 15% on As3) and 29% on Zn (26% on Zn1); and the lowest mode of the waves that double the cell, at q = (1/2, 0, 0), is 40 cm⁻¹, moving the atoms mostly along c, with 65% of its kinetic energy on As (26% on As1 and 14% on As3) and 35% on Zn (26% on Zn1). Under 40 cm⁻¹ the fit can be off by tens of cm⁻¹, and can hide a weak instability. A mode can be low because its atoms are heavy, so these shares needn't show which atom is held most loosely.", "A separate calculation of its harmonic spectrum, by frozen waves, found no imaginary mode at its own wavevectors.", "The remaining notes are on the crystal's structure and ground state.", "At its size, the gap in r²SCAN is typically 20 to 40% too narrow, by our tests, and can be under half the real one."]}, "run_times": {"this_property": ["Drawing of randomly displaced supercells: 2 s on 4 vCPUs (AMD EPYC).", "r²SCAN single point, 20 runs: from 35 s (72 atoms, 4 k-points) to 8.1 min (72 atoms, 12 k-points) on 4 vCPUs, summing to 40 min.", "r²SCAN single point, 50 runs: from 14 s (72 atoms, 4 k-points) to 2.1 min (120 atoms, 4 k-points) on 16 vCPUs, summing to 40 min.", "r²SCAN single point, 4 runs (4 k-points): from 3 s (96 atoms) to 4 s (120 atoms) on one H100 GPU, summing to 13 s.", "r²SCAN DFPT permittivity and Born charges with their ground state (24 atoms, 72 k-points, further k-points of its own for the field's response): 11 min on 16 vCPUs (AMD EPYC).", "phono3py and FourPhonon, phonon Boltzmann transport with three-phonon scattering and randomly sampled four-phonon processes, after a fit of force constants to given forces (24 atoms, 245 three-phonon q-points): 6.1 min on 16 vCPUs (Intel Xeon).", "Together these used 18 vCPU-hours and 13 s of an H100."]}}